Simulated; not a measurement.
{"formula": "Zn2SiO4", "space_group": "R-3", "property": "quasiparticle band gap", "method": {"name": "G₀W₀ from r²SCAN with the DFT code's correction for the incomplete basis and the self-energy's off-diagonal terms, without phonons or spin–orbit coupling, but for the values that name the coupling", "program": "The DFT code, with the basis correction and the off-diagonal terms from", "known_error": "In our tests on 8 compounds of Zn, G₀W₀ from r²SCAN with the basis correction and the self-energy's diagonal alone missed 4 measured band gaps by 0.3 eV on average (by 11% in the median) and by 0.6 at worst, and was too wide in 3 and too narrow in 1. It lay from 0.13 eV below to 1.20 eV above the 4 measured optical gaps, which excitons can lower, and differed from them by 18% in the median. Spin–orbit coupling was included in those tests. This record also has the off-diagonal terms, which usually narrow the gaps of Zn's oxides. With them and with spin–orbit coupling, in 3 compounds of Zn, G₀W₀ from r²SCAN missed 3 measured band gaps by 0.2 eV on average (by 9% in the median) and by 0.3 at worst, and was too wide in 2 and too narrow in 1."}, "notes": ["For the gap with spin–orbit coupling, each band edge is moved as the coupling moves it in r²SCAN.", "Excitons absorb light below this gap: by some tens of meV in a covalent semiconductor, by up to several tenths of an eV in an oxide, and by 1 to 4 eV where molecular ions or separate groups, such as NO₂⁻ or VO₄³⁻, hold them."], "values": {"band_gap_eV": 6.05, "gap_type": "direct", "valence_top_at": "Γ", "conduction_bottom_at": "Γ", "least_direct_gap_eV": 6.05, "numerical_error_eV": 0.25, "quasiparticle_weight_at_valence_top": 0.79, "quasiparticle_weight_at_conduction_bottom": 0.86, "gap_between_the_same_states_in_r²SCAN_eV": 3.49, "gap_between_the_same_states_with_bare_exchange_eV": 13.8, "band_gap_with_spin_orbit_eV": 6.05, "least_direct_gap_with_spin_orbit_eV": 6.05}, "measured": ["Measured: band gap 5.4 eV (willemite)."], "structure": {"cell": {"a": 13.942, "c": 9.289}, "sites": [["Zn", "18f", 0.0171, 0.2094, 0.0844], ["Zn", "18f", 0.0222, 0.2145, 0.4183], ["Si", "18f", 0.0155, 0.2114, 0.7504], ["O", "18f", 0.0036, 0.3219, 0.7488], ["O", "18f", 0.077, 0.2057, 0.8965], ["O", "18f", 0.082, 0.2079, 0.6068], ["O", "18f", 0.105, 0.2156, 0.25]], "relaxed_in": "r²SCAN", "starting_structure": "a measured one from the Crystallography Open Database"}, "ground_state": {"method": "r²SCAN", "program": "dft", "energy_above_hull_meV_per_atom": 0, "band_gap_eV": 3.49, "magnetic_order": "none"}, "notes_on_the_results": {"notes": ["On 16 k-points, with the screening and the empty bands cut off at 100 eV, G₀W₀'s gap is an unconverged 5.52 eV between the two states that form the edges with the basis correction, but before the bands mix. Extrapolating the mesh, from 4 and 16 points, changes that by −0.01 eV. The DFT code's own correction for the incomplete basis, taken from two further runs on that finer mesh, one without it and one with it and with the program's own choice of bands and screening cutoff, changes it by +0.62 eV. The self-energy's off-diagonal terms, which let the bands mix, are from one more run on that mesh, and change the gap by −0.08 eV. The numerical error is about ±0.25 eV, mostly from the basis. The basis's share of that error isn't measured for this crystal, but is taken as 40% of the correction, and at least 0.25 eV. That of the mixing isn't estimated, and is left out.", "Where r²SCAN mixes Zn's filled 3d levels into the valence top, the off-diagonal terms can undo part of that and raise the top, though no second code has checked by how much.", "The weights Z, the gaps between the same states and any remark on the bands' order are for the states before they mix.", "The compact d levels of Zn converge very slowly with the basis in GW, so where they form a band edge, the gap rests on the DFT code's correction for that basis, and may be off by a few tenths of an eV. Its accuracy isn't established for Zn, where the error may be larger.", "Spin–orbit coupling changes r²SCAN's gap by under 0.02 eV.", "The quasiparticle equation is linearised, but for the off-diagonal terms' effect, which is the difference between its roots with and without them. The weights Z are from the runs without the basis correction.", "The DFT code gives the quasiparticle levels and their correction for the basis, and our own scripts extrapolate them in k-points and interpolate them onto a denser mesh of k-points."]}, "run_times": {"this_property": ["G₀W₀@r²SCAN quasiparticle energies with their ground state (42 atoms, 4 k-points, 1,340 bands, 100 eV screening cutoff): 22 s on 16 vCPUs (AMD EPYC).", "G₀W₀@r²SCAN quasiparticle energies with their ground state (42 atoms, 16 k-points, 1,340 bands, 100 eV screening cutoff): 30 s on 60 vCPUs (Intel Xeon).", "r²SCAN single point with band energies (42 atoms, 3×3×3 k-mesh, bands at 2 k-points): 9 s on 16 vCPUs (AMD EPYC).", "G₀W₀@r²SCAN quasiparticle energies without the basis correction, with their ground state (42 atoms, 16 k-points, 1,340 bands, 100 eV screening cutoff): 15 min on 4 vCPUs (Intel Xeon).", "G₀W₀@r²SCAN quasiparticle energies with the basis correction, with their ground state (42 atoms, 16 k-points, 826 bands, 100 eV screening cutoff): 14 min on 4 vCPUs (Intel Xeon).", "G₀W₀@r²SCAN quasiparticle energies with the basis correction and off-diagonal terms, with their ground state (42 atoms, 16 k-points, 826 bands, 100 eV screening cutoff): 5.3 min on 4 vCPUs (Intel Xeon).", "r²SCAN+SOC single point with band energies (42 atoms, 3×3×3 k-mesh, with a search for the band edges over many further k-points): 33 s on 16 vCPUs (AMD EPYC).", "Together these used 3.1 vCPU-hours."]}}